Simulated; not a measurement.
{"formula": "Ta2Co5ZnB2", "space_group": "P4/mbm", "property": "magnetic moments under pressure", "method": {"name": "r²SCAN, from cells of slightly less and more volume with the shape and atoms relaxed, at 0 K", "program": "dft", "known_error": "In our tests of r²SCAN on three strongly magnetic metals, the net moment's fall with pressure was within 12% of the measured one in two of them, but three times too small in YFe₂, and in 29 crystals whose d ln m/d ln V was 1 or more, another meta-GGA found no magnetic order in half, and typically differed by a factor of two in the rest."}, "notes": ["The values leave out spin–orbit coupling.", "The remaining notes are on the crystal's structure and ground state.", "r²SCAN puts the magnetic metals Cr, Fe and Co too low in energy beside many of their compounds, so one that has been made can seem unstable, most of all where that element is among its competing phases.", "r²SCAN can give a metal moments that are too large, or that the real one lacks, and can choose the wrong order."], "structure": {"cell": {"a": 8.617, "c": 2.926}, "sites": [["Ta", "4g", 0.1765, 0.6765, 0], ["Co", "2c", 0, 0.5, 0.5], ["Co", "8j", 0.0687, 0.2207, 0.5], ["Zn", "2a", 0, 0, 0], ["B", "4g", 0.379, 0.879, 0]], "relaxed_in": "r²SCAN", "starting_structure": "a calculated one from the Alexandria database"}, "values": {"log_moment_slope_with_log_volume": 3.03, "hydrostatic_bulk_modulus_GPa": 229}, "ground_state": {"method": "r²SCAN", "program": "dft", "energy_above_hull_meV_per_atom": 43, "magnetic_order": "antiferromagnetic"}, "notes_on_the_results": {"notes": ["With 2% less and more volume (steps of 0.02 in ln V), and the shape and atoms relaxed, in the same magnetic order, the pressure changes by +4.81 and −4.36 GPa, which is a bulk modulus of 229 GPa. Each 1% of volume changes a by 0.41% and c by 0.18%.", "The integral of the spin density's size, which is 0.53 μB per atom, changes by −6.11% when squeezed and by +6.00% when stretched, so d ln m/d ln V is 3.03."]}, "run_times": {"this_property": ["r²SCAN relaxation in a fixed cell, 5 runs (40 atoms, 192 k-points, spin-polarised): from 65 s (3 steps) to 3.9 min (4 steps) on 16 vCPUs, summing to 12 min."]}}